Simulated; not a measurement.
{"formula": "Na3BiO4", "space_group": "P2/c", "property": "effective masses", "method": {"name": "r²SCAN without spin–orbit coupling or phonons, as the bare bands' conductivity masses, averaged over each edge's carriers at 300 K", "program": "The DFT code and BoltzTraP2 26.3.1", "known_error": "We have no test on bands as narrow as its holes', whose masses depend strongly on the functional, and whose real carriers often hop as small polarons, while in our tests the electrons' masses of 12 semiconductors were 8% off HSE06's."}, "notes": ["A carrier's mass is the harmonic mean over directions.", "The distance to the next band is the least at one k-point, among the states within 0.1 eV of the edge.", "Spin–orbit coupling on its heavy atoms can change the masses markedly.", "Coordinates of k are in the reciprocal axes of the conventional cell.", "The remaining notes are on the crystal's structure and ground state.", "The gap in r²SCAN is typically 20 to 30% too narrow, by our tests."], "caution": "The crystal's structure or ground state is in some doubt; see the notes after the results.", "structure": {"cell": {"a": 5.839, "b": 6.676, "c": 5.652, "beta": 109.81}, "sites": [["Na", "2e", 0, 0.1023, 0.25], ["Na", "2e", 0, 0.6292, 0.25], ["Na", "2f", 0.5, 0.8816, 0.25], ["Bi", "2f", 0.5, 0.363, 0.25], ["O", "4g", 0.2646, 0.1538, 0.0315], ["O", "4g", 0.2913, 0.3989, 0.5012]], "relaxed_in": "r²SCAN", "starting_structure": "a measured one from the Crystallography Open Database"}, "values": {"electron_mass_mₑ": 0.44, "electron_masses_by_direction_mₑ": {"at 6° from the normal to the ab plane": 0.4, "along b": 0.43, "at 6° from a": 0.5}, "electron_density_of_states_mass_mₑ": 0.42, "effective_density_of_conduction_states_at_300_K_per_cm3": 6.9e+18, "conduction_bottom_at": "Γ", "distance_to_the_next_conduction_band_eV": 1.66, "hole_mass_mₑ": 5.5, "hole_masses_by_direction_mₑ": {"along [101]": 2.0, "along b": 33, "at 2° from [10−1]": 47}, "hole_density_of_states_mass_mₑ": 9.7, "effective_density_of_valence_states_at_300_K_per_cm3": 7.6e+20, "valence_top_at": "zone-boundary point k = (0, 0.5, 0)", "distance_to_the_next_valence_band_eV": 0.0}, "ground_state": {"method": "r²SCAN", "program": "dft", "energy_above_hull_meV_per_atom": 0, "magnetic_order": "none"}, "notes_on_the_results": {"notes": ["The remaining notes are on the crystal's structure and ground state.", "Learned potentials relaxed some other structures of this formula and put them higher, and DFT didn't calculate them, so one may still be lower."]}, "run_times": {"this_property": ["r²SCAN single point with band energies, 5 runs (16 atoms, 48 k-points): from 8 s (bands at 84 k-points) to 16 s (bands at 320 k-points) on 16 vCPUs (AMD EPYC), summing to 65 s.", "BoltzTraP2, band interpolation and Boltzmann transport (16 atoms, 9 bands, 593 irreducible k-points): 9 s on 4 vCPUs (AMD EPYC).", "Together these used 18 vCPU-minutes."]}}